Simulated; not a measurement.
{"formula": "La2AgCuO2S2", "space_group": "P-4m2", "property": "refractive index and optical absorption", "method": {"name": "r²SCAN by independent particles, moved to HSE06's gap, without excitons, local fields, phonons or spin–orbit coupling", "program": "dft", "known_error": "In our tests on 54 crystals with direct gaps over 1.2 eV, it missed the refractive index measured below the gap by 3% on average, while Abbe numbers were about a quarter too high, and absorption near the edge was often only half the measured."}, "notes": ["r²SCAN misplaces the f levels of La, so the transitions from or to them are unreliable.", "The onsets share the error of HSE06's gap. In our tests on 80 compounds of Cu or Ag, HSE06 missed the measured gap by 0.35 eV on average, and was usually too narrow.", "The remaining notes are on the crystal's structure and ground state.", "r²SCAN binds monovalent Cu in oxides too weakly against divalent Cu and the metal, by about 0.1 eV for each Cu atom in our test against measurement. So it makes Cu₂O unstable against CuO and Cu, though the real one is stable.", "r²SCAN puts Cu's and Ag's filled d levels too high, so such a compound's gap is typically 0.6 to 1.1 eV too narrow, and can close."], "values": {"refractive_index_at_long_wavelengths": 2.46, "electronic_permittivity": 6.05, "refractive_index_at_589_nm": 2.6, "refractive_index_at_589_nm_by_polarisation": {"across c": 2.62, "along c": 2.56}, "birefringence_at_long_wavelengths": 0.044, "birefringence_at_589_nm": 0.064, "abbe_number": null, "onset_of_direct_absorption_at_1_per_μm_eV": 2.66, "onset_above_band_gap_eV": 0.06, "onset_of_direct_absorption_at_10_per_μm_eV": 3.59, "direct_absorption_at_589_nm_per_μm": 0, "efficiency_of_an_ideal_solar_cell_0.5_μm_thick_by_direct_absorption_percent": 8.9}, "structure": {"cell": {"a": 4.03, "c": 8.827}, "sites": [["Ag", "1a", 0, 0, 0], ["La", "2g", 0, 0.5, 0.3586], ["Cu", "1b", 0.5, 0.5, 0], ["O", "1c", 0.5, 0.5, 0.5], ["O", "1d", 0, 0, 0.5], ["S", "2g", 0, 0.5, 0.8224]], "relaxed_in": "r²SCAN", "starting_structure": "a calculated one from the Open Quantum Materials Database"}, "ground_state": {"method": "r²SCAN", "program": "dft", "energy_above_hull_meV_per_atom": 33, "magnetic_order": "none"}, "notes_on_the_results": {"notes": ["Every transition is moved up by 0.74 eV, which makes the least direct gap 2.60 eV, as in HSE06. That is also its band gap.", "The transition across r²SCAN's least direct gap, at Γ, is allowed: its Kane energy 2|p|²/m is 1.49 eV, as a mean over polarisations (2.2 across c and 0.00 along c). That is summed over the 2 transitions within about 0.03 eV of the lowest.", "Some polarisation reaches 1 per μm at 2.63 eV, and at 3.19 eV all of them do, a spread of 0.56 eV. By axis, it is first reached at 2.63 eV across c and 3.19 eV along c.", "Up to 10 eV, the mean ε₂, smoothed, has peaks of 6.8 at 4.8 eV, 7.5 at 7.0 eV and 8.5 at 8.3 eV.", "The mean index rises by 0.1488 from 656 to 486 nm, for an Abbe number of 10.8, which doesn't count, since the crystal absorbs at or near those wavelengths.", "Sunlight (AM1.5G) offers 5.0 mA/cm² above the band gap of 2.60 eV, of which a film 500 nm thick on a mirror, with no reflection at its front, absorbs 4.2. With only the radiative loss of a perfect absorber with that gap, a film's efficiency would be 8.9%."]}, "run_times": {"this_property": ["HSE06 single point (8 atoms, 64 k-points): 12 s on 16 vCPUs (AMD EPYC).", "r²SCAN single point with independent-particle optics, 2 runs (8 atoms, 128 k-points): 18 s (1 k-point for the optics, 37 empty bands) and 93 s (54 empty bands) on 4 vCPUs (AMD EPYC).", "Together these used 11 vCPU-minutes."]}}